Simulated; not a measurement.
{"formula": "Na6CdCl8", "space_group": "Fm-3m", "property": "point defect", "of": {"defect": "S on Cl's site", "site": ["Cl", "24e", 0.2361, 0, 0]}, "method": {"name": "HSE06 supercell at one k-point, with the atoms held where r²SCAN left them after a search in PBEsol, and corrected for its size", "program": "VASP 6.6.1, with our DFT code for the band gap and the permittivities, and pydefect 0.10.1 for the correction"}, "notes": ["The remaining notes are on the crystal's structure and ground state.", "The gap of a halide in r²SCAN is typically 25 to 35% too narrow, by our tests."], "caution": "Some of these results are doubtful; see the notes after them.", "values": {"host_band_gap_eV": 5.6, "stable_charges": [3, 2, 1, 0, -1], "transition_levels": [{"charges": "+3/+2", "above_valence_band_eV": 0.74, "below_conduction_band_eV": 4.86}, {"charges": "+2/+1", "above_valence_band_eV": 0.88, "below_conduction_band_eV": 4.72}, {"charges": "+1/0", "above_valence_band_eV": 1.87, "below_conduction_band_eV": 3.73}, {"charges": "0/-1", "above_valence_band_eV": 2.5, "below_conduction_band_eV": 3.09}]}, "structure": {"cell": {"a": 11.217}, "sites": [["Na", "24d", 0, 0.25, 0.25], ["Cd", "4a", 0, 0, 0], ["Cl", "8c", 0.25, 0.25, 0.25], ["Cl", "24e", 0.2361, 0, 0]], "relaxed_in": "r²SCAN", "starting_structure": "a calculated one from the Materials Project"}, "ground_state": {"method": "r²SCAN", "program": "our DFT code", "energy_above_hull_meV_per_atom": 0, "magnetic_order": "none"}, "notes_on_the_results": {"notes": ["Charges from +3 to −1 were calculated, in a supercell of 60 atoms whose images lie 11.2 Å apart. There, at one mean-value k-point, away from Γ, VASP relaxed 22 defect structures with PBEsol, and then, with r²SCAN, the best at each charge that the defect held. A relaxation stops, often at its first step in the second functional, once it is predicted to gain under 4 meV more in the first or 8 meV in the second, and that gain is counted. One that runs out of steps may have up to 50 meV left. The size correction (after Kumagai and Oba) uses a static permittivity of 5.4. Of two sites it is on the one that is lowest at a charge of −1, by 0.52 eV in PBEsol. Its other charges were started only there, and on another site its levels may differ.", "VASP then ran HSE06 on five of the defect's structures and on the perfect cell, with the atoms held. Those are the states that were stable in r²SCAN or might become so, and the hybrid hasn't tested any other charge. The valence-band top is the perfect cell's highest level, moved by r²SCAN's step from its k-point to the true top, and the gap of 5.6 eV is HSE06's by our DFT code.", "As the Fermi level rises through the gap, the defect's charge goes from +3 to +2, then +1, then 0, then −1. (+3/+2) lies 0.74 eV above the valence-band top and 4.86 eV below the conduction-band bottom. (+2/+1) lies 0.88 eV above the valence-band top and 4.72 eV below the conduction-band bottom. (+1/0) lies 1.87 eV above the valence-band top and 3.73 eV below the conduction-band bottom. (0/−1) lies 2.50 eV above the valence-band top and 3.09 eV below the conduction-band bottom.", "Counting from the valence-band top, the study from r²SCAN's energies, in the same gap, has (+3/+2) at 0.60 eV; (+2/+1) at 0.84 eV; (+1/0) at 1.59 eV; (0/−1) at 2.54 eV.", "At a charge of −1, it has 1 Cd at 2.42 Å and 4 Na at 2.72 Å, where Cl had 1 Cd at 2.65 Å and 4 Na at 2.81 Å. At a charge of 0, with one unpaired electron and 84% of the atoms' spin on one S, it has 1 Cd at 2.62 Å and 4 Na at 2.80 to 3.01 Å, where Cl had 1 Cd at 2.65 Å and 4 Na at 2.81 Å. At a charge of +1, it has 1 Cl at 2.09 Å, 3 Na at 2.80 to 2.87 Å and 1 Cd at 2.82 Å, where Cl had 1 Cd at 2.65 Å and 4 Na at 2.81 Å (of which 1 Na is now 3.10 Å away), and one Cl atom has moved 2.1 Å towards the defect's site. At a charge of +2, with one unpaired electron and 73% of the atoms' spin on one S, it has 1 Cl at 2.02 Å, where Cl had 1 Cd at 2.65 Å and 4 Na at 2.81 Å (of which 4 Na are now 3.51 to 4.06 Å away and 1 Cd is now 5.31 Å away), and lies 2.4 Å off the site. At a charge of +3, it has 3 Cl at 2.08 to 2.43 Å, where Cl had 1 Cd at 2.65 Å and 4 Na at 2.81 Å (of which 4 Na are now 3.89 to 4.05 Å away and 1 Cd is now 5.53 Å away), and lies 2.6 Å off the site, and 3 Cl atoms have moved 0.6 to 0.7 Å towards the defect's site.", "At a charge of +2 and +3 it has moved so far that it is really an interstitial beside a vacancy. Only the nearest neighbours are listed, so longer bonds may be left out.", "The charge +2 is stable by only 0.07 eV, which is within this method's error, so it may not be stable at all. In the study in r²SCAN, the last hole at a charge of +3 and +2 is bound hardly more deeply, if at all, than one that traps itself in the perfect crystal, which gains 0.76 eV with its self-interaction avoided. So it may belong or pass to the host, and those charges may not be stable. HSE06 often makes so wide a gap too narrow, by a few tenths of an eV or, in the widest, by over 2 eV, so levels may lie further from one edge or both than is given, and one just inside the true gap may be missed."], "on_the_method": {"known_error": "Only two deep acceptors' levels were checked, which were 0.06 and 0.13 eV deeper than measured."}}, "run_times": {"this_property": ["Our DFT code, r²SCAN single point (15 atoms, 3×3×3 k-mesh): 8 s on 4 vCPUs (AMD EPYC).", "Our DFT code, HSE06 single point (15 atoms, 16 k-points): 18 s on 16 vCPUs (AMD EPYC).", "Our DFT code, r²SCAN single point with band energies (15 atoms, 4×4×4 k-mesh, bands at 4 k-points): 8 s on 4 vCPUs (AMD EPYC).", "Our DFT code, r²SCAN DFPT Γ-point phonons, permittivity and Born charges with their ground state (15 atoms, 3×3×3 k-mesh, further k-points of its own for the field's response): 25 s on 16 vCPUs (AMD EPYC).", "pydefect, finite-size charge corrections, 27 runs: 2 to 3 s each on 4 vCPUs, summing to 63 s.", "Its runs, timed or not, include those on the perfect crystal, and the semilocal search for the defect's structures."]}}